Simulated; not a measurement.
{"formula": "BaSnB12", "space_group": "Fm-3m", "property": "band gap", "method": {"name": "HSE06, without phonons or spin–orbit coupling, but for the values that name the coupling", "program": "dft", "known_error": "In our tests on 27 semiconductors to which it gave under 1 eV, HSE06 missed the measured gap by 0.2 eV on average."}, "notes": ["The change that spin–orbit coupling makes to the gap is from HSE06 made self-consistent with it."], "structure": {"cell": {"a": 8.462}, "sites": [["Ba", "4a", 0, 0, 0], ["Sn", "4b", 0.5, 0.5, 0.5], ["B", "48g", 0.1021, 0.25, 0.25]], "relaxed_in": "r²SCAN", "starting_structure": "a calculated one from the Alexandria database"}, "values": {"band_gap_eV": 0.85, "gap_type": "direct", "valence_top_at": "X", "conduction_bottom_at": "X", "least_direct_gap_eV": 0.85, "band_gap_with_spin_orbit_eV": 0.86, "least_direct_gap_with_spin_orbit_eV": 0.86}, "ground_state": {"method": "r²SCAN", "program": "dft", "energy_above_hull_meV_per_atom": 103, "band_gap_eV": 0.5, "band_gap_with_spin_orbit_eV": 0.51, "magnetic_order": "none"}, "run_times": {"this_property": ["HSE06 single point with band energies, 2 runs (14 atoms, bands at 1 k-point): 6 s (3×3×3 k-mesh) and 12 s (5×5×5 k-mesh) on 16 vCPUs (AMD EPYC).", "HSE06+SOC single point with band energies (14 atoms, 3×3×3 k-mesh, bands at 1 k-point): 20 s on 16 vCPUs (AMD EPYC).", "Together these used 10 vCPU-minutes."]}}